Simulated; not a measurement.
{"formula": "Bi5S7", "space_group": "C2/m", "property": "plasma frequency and Fermi velocity", "method": {"name": "r²SCAN+rVV10", "program": "The DFT code and BoltzTraP2 26.3.1", "known_error": "In our tests on 28 metals, its plasma frequencies missed the measured ones by 13% in the median and were mostly too high, most of all in the magnets Fe and FeSn, at 1.7 and 2.6 times the measured."}, "notes": ["BoltzTraP2 interpolated the bands from 482 irreducible k-points. The sums over the Fermi surface are at 300 K, without spin–orbit coupling. The plasma frequency is Drude's, unscreened. All electrons are taken to have one mean free path λ, which isn't calculated. Correlations that make electrons heavier are left out."], "structure": {"cell": {"a": 13.099, "b": 4.137, "c": 11.818, "beta": 105.68}, "sites": [["Bi", "2a", 0, 0, 0], ["Bi", "4i", 0.1194, 0, 0.4348], ["Bi", "4i", 0.3113, 0, 0.1769], ["S", "2d", 0, 0.5, 0.5], ["S", "4i", 0.0476, 0, 0.784], ["S", "4i", 0.2695, 0, 0.6454], ["S", "4i", 0.3433, 0, 0.9571]], "relaxed_in": "r²SCAN+rVV10", "starting_structure": "a calculated one from the Alexandria database"}, "values": {"plasma_frequency_eV": 2.59, "rms_fermi_velocity_1e5_m_per_s": 4.52, "resistivity_times_mean_free_path_1e-16_ohm_m2": 36.5, "lowest_plasma_frequency_eV": 1.2, "highest_plasma_frequency_eV": 3.4, "resistivity_times_mean_free_path_along_best_axis_1e-16_ohm_m2": 24.6, "resistivity_times_mean_free_path_along_worst_axis_1e-16_ohm_m2": 111}, "ground_state": {"method": "r²SCAN+rVV10", "program": "dft", "energy_above_hull_meV_per_atom": 69, "magnetic_order": "none"}, "notes_on_the_results": {"notes": ["The plasma frequency is 3.40 eV along b, 2.66 at 3° from a and 1.20 at 3° from the normal to the ab plane, with a root mean square of 2.59.", "The resistivity times λ is 24.6 × 10⁻¹⁶ Ω m² along b, 30.7 at 3° from a and 111 at 3° from the normal to the ab plane, with a harmonic mean of 36.5."]}, "run_times": {"this_property": ["r²SCAN+rVV10 single point with band energies, 5 runs (12 atoms, 150 k-points): from 8 s (bands at 64 k-points) to 73 s (bands at 320 k-points) on 16 vCPUs, summing to 2.6 min.", "BoltzTraP2, band interpolation and Boltzmann transport, 3 runs (12 atoms, 5 bands): from 3 s (64 irreducible k-points) to 4 s (482 irreducible k-points) on 4 vCPUs (AMD EPYC), summing to 10 s.", "Together these used 42 vCPU-minutes."]}}